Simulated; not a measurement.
{"formula": "Ag2ZnSnTe4", "space_group": "I-4", "property": "surface energy and band edges", "of": {"face": "(0 0 1)", "terminations": ["half a plane of Te, with AgZn at 1.48 Å beneath it as cut", "half a plane of Te, with AgSn at 1.62 Å beneath it as cut"]}, "method": {"name": "r²SCAN+rVV10 on a slab", "program": "dft"}, "notes": ["The cut leaves half of one plane on each side, and a face that ends in a whole plane can have very different values.", "The cut breaks 4.9 Ag–Te (2.76 to 2.78 Å), 2.5 Sn–Te (2.78 Å) and 2.5 Zn–Te (2.63 Å) bonds per nm², for the two new faces together.", "The slab's two sides differ, so its energy and stress are their means, and any pair of numbers is in the order of the terminations.", "The slab is bare and stoichiometric. A learned potential (PET-OMat) chose its cut.", "The values leave out spin–orbit coupling.", "The remaining notes are on the crystal's structure and ground state.", "The ground state's two gaps alone don't show whether spin–orbit coupling has inverted the bands.", "r²SCAN+rVV10 puts Cu's and Ag's filled d levels too high, so such a compound's gap is typically 0.6 to 1.1 eV too narrow, and can close.", "With spin–orbit coupling a gap in r²SCAN+rVV10 is usually too narrow, unless the bands are inverted, so it needn't be nearer the real one than the gap without."], "caution": "Some of these results are doubtful; see the notes after them.", "values": {"mean_surface_energy_J_per_m2": null, "ionisation_energy_eV": null, "electron_affinity_eV": null}, "structure": {"cell": {"a": 6.388, "c": 12.38}, "sites": [["Ag", "2a", 0, 0, 0], ["Ag", "2c", 0, 0.5, 0.25], ["Zn", "2b", 0, 0, 0.5], ["Sn", "2d", 0, 0.5, 0.75], ["Te", "8g", 0.241, 0.2419, 0.3806]], "relaxed_in": "r²SCAN+rVV10", "starting_structure": "a calculated one, made by putting other elements into a structure from the Materials Project or the Crystallography Open Database and relaxing it with the learned potential PET-OMat", "slab": {"atoms": 64, "thickness_A": 24.8, "surface_cell": {"a": 6.39, "b": 12.78, "gamma": 90.0}}}, "ground_state": {"method": "r²SCAN+rVV10", "program": "dft", "energy_above_hull_meV_per_atom": 18, "magnetic_order": "none"}, "notes_on_the_results": {"notes": ["As cut, the slab seems to have an electric field inside, from a polar cut or from charge that passes between its sides, and it wasn't relaxed. Another termination of this face needn't have one. Such a field tilts a slab's levels, and makes its energy depend on its thickness. So its figures are unreliable, and none is given as a value."], "on_the_method": {"known_error": "None applies, since it gives no value."}}, "run_times": {"this_property": ["The learned potential PET-OMat, first guess at the structure, which DFT may not use (8 atoms): 8 s on 4 vCPUs (Intel Xeon).", "The learned potential PET-OMat, screening and relaxations of candidate slabs, 4 runs (at most 128 atoms): from 38 s (1 face) to 6.0 min (14 faces) on 16 vCPUs, summing to 9.6 min.", "r²SCAN+rVV10 single point, 33 runs: from 25 s (24 atoms, 9 k-points, cell with vacuum) to 7.6 min (80 atoms, 24 k-points, cell with vacuum) on 16 vCPUs, summing to 69 min.", "r²SCAN+rVV10 single point, 5 runs (8 atoms): from 32 s (128 k-points) to 5.0 min (891 k-points) on 4 vCPUs, summing to 7.6 min.", "r²SCAN+rVV10 relaxation in a fixed cell (24 atoms, 9 k-points, cell with vacuum, 10 steps): 4.3 min on 4 vCPUs (Intel Xeon 6975P-C).", "r²SCAN+rVV10 relaxation in a fixed cell, 4 runs (cell with vacuum): from 60 s (24 atoms, 25 k-points, 5 steps) to 2.5 min (40 atoms, 25 k-points, 5 steps) on 16 vCPUs (AMD EPYC), summing to 7.5 min.", "HSE06 single point with band energies (8 atoms, 75 k-points, bands at 1 k-point): 34 s on 16 vCPUs (AMD EPYC).", "HSE06 single point, 2 runs: 99 s (8 atoms, 75 k-points) and 17 min (24 atoms, 9 k-points, cell with vacuum) on 16 vCPUs (AMD EPYC).", "HSE06 single point (48 atoms, 4 k-points, cell with vacuum): 53 min on 32 vCPUs (AMD EPYC).", "r²SCAN+rVV10 single point with band energies (8 atoms, 75 k-points, bands at 1 k-point): 11 s on 4 vCPUs (AMD EPYC).", "r²SCAN+rVV10 single point with band energies (64 atoms, 16 k-points, bands at 14 k-points, cell with vacuum): 2.5 min on 16 vCPUs (AMD EPYC).", "Together these used 58 vCPU-hours.", "These runs were for 8 cuts of its faces together."]}}